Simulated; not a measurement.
{"formula": "Te2O3F2", "space_group": "P-1", "property": "quasiparticle band gap", "method": {"name": "G₀W₀ from r²SCAN, without phonons or spin–orbit coupling, but for the values that name the coupling", "program": "dft", "known_error": "In our tests on 25 oxides such as SnO₂, CaO and LaAlO₃, G₀W₀ from r²SCAN missed 12 measured band gaps by 0.4 eV on average, either way, and lay 0.3 above 13 edges of absorption."}, "notes": ["For the gap with spin–orbit coupling, each band edge is moved as the coupling moves it in r²SCAN.", "Excitons absorb light below this gap: by some tens of meV in a covalent semiconductor, by up to several tenths of an eV in an oxide, and by 1 to 4 eV where molecular ions or separate groups, such as NO₂⁻ or VO₄³⁻, hold them.", "The DFT code gives the quasiparticle levels, and our own scripts extrapolate them in plane waves and k-points and interpolate them onto a denser mesh of k-points.", "Coordinates of k are in the reciprocal axes of the conventional cell."], "structure": {"cell": {"a": 5.073, "b": 6.225, "c": 6.821, "alpha": 98.32, "beta": 110.6, "gamma": 92.58}, "sites": [["Te", "2i", 0.1189, 0.4026, 0.2151], ["Te", "2i", 0.364, 0.0279, 0.7552], ["O", "2i", 0.0104, 0.8726, 0.7044], ["O", "2i", 0.14, 0.6838, 0.0665], ["O", "2i", 0.3874, 0.1504, 0.0699], ["F", "2i", 0.1762, 0.4606, 0.708], ["F", "2i", 0.3897, 0.8019, 0.5224]], "relaxed_in": "r²SCAN+rVV10", "starting_structure": "a calculated one from the Materials Project"}, "values": {"band_gap_eV": 5.34, "gap_type": "indirect", "valence_top_at": "zone-boundary point k = (0.5, 0.5, −0.5)", "conduction_bottom_at": "near k = (−0.18, 0.14, 0.56)", "least_direct_gap_eV": 5.54, "least_direct_gap_at": "near k = (−0.17, 0.19, 0.55)", "numerical_error_eV": 0.07, "quasiparticle_weight_at_valence_top": 0.78, "quasiparticle_weight_at_conduction_bottom": 0.82, "gap_between_the_same_states_in_r²SCAN_eV": 3.84, "gap_between_the_same_states_with_bare_exchange_eV": 11.7, "band_gap_with_spin_orbit_eV": 5.27, "conduction_bottom_with_spin_orbit_at": "near k = (0.18, −0.14, 0.43)", "least_direct_gap_with_spin_orbit_eV": 5.47}, "ground_state": {"method": "r²SCAN+rVV10", "program": "dft", "energy_above_hull_meV_per_atom": 0, "band_gap_eV": 3.81, "band_gap_with_spin_orbit_eV": 3.75, "magnetic_order": "none"}, "notes_on_the_results": {"notes": ["G₀W₀ starts from r²SCAN without rVV10, whose gap on this structure is 3.84 eV.", "On 36 k-points, with the screening and the empty bands cut off at 100 eV, G₀W₀'s gap is an unconverged 5.04 eV. Extrapolating the mesh, from 16 and 36 points, changes that by −0.01 eV. Extrapolating the basis, by runs with harder PAW files and cutoffs of up to 260 eV on a coarser mesh, and by a remainder that is fitted to higher cutoffs in small cells, changes it by +0.31 eV. An edge lies between the mesh's points, where the correction is interpolated. The numerical error is about ±0.07 eV, mostly from the basis."]}, "run_times": {"this_property": ["G₀W₀@r²SCAN quasiparticle energies with their ground state, 4 runs (14 atoms): from 12 s (4 k-points, 515 bands, 100 eV screening cutoff) to 48 s (4 k-points, 1,019 bands, 165 eV screening cutoff) on 4 vCPUs (AMD EPYC), summing to 2.0 min.", "G₀W₀@r²SCAN quasiparticle energies with their ground state, 2 runs (14 atoms): 23 s (36 k-points, 515 bands, 100 eV screening cutoff) and 43 s (4 k-points, 1,953 bands, 260 eV screening cutoff) on 16 vCPUs (AMD EPYC).", "r²SCAN+rVV10 single point with band energies, 2 runs (14 atoms, 48 k-points): 11 s (bands at 3 k-points) and 12 s (bands at 18 k-points) on 4 vCPUs (AMD EPYC).", "r²SCAN single point (14 atoms, 48 k-points): 10 s on 4 vCPUs (AMD EPYC).", "r²SCAN single point (14 atoms, 210 k-points): 9 s on 16 vCPUs (AMD EPYC).", "r²SCAN single point with band energies (14 atoms, 48 k-points, bands at 179 k-points): 11 s on 16 vCPUs (AMD EPYC).", "r²SCAN single point with band energies, 2 runs (14 atoms, 48 k-points): 11 s (bands at 15 k-points) and 12 s (bands at 38 k-points) on 4 vCPUs (AMD EPYC).", "r²SCAN+SOC single point with band energies (14 atoms, 48 k-points, with a search for the band edges over many further k-points): 20 s on 16 vCPUs (AMD EPYC).", "r²SCAN single point with band energies (14 atoms, 48 k-points, bands at 3 k-points): 9 s on 4 vCPUs (AMD EPYC).", "Together these used 41 vCPU-minutes."]}}